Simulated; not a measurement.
{"formula": "Ag5InF8", "space_group": "C2/m", "property": "refractive index and optical absorption", "method": {"name": "r²SCAN by independent particles, moved to HSE06's gap, without excitons, local fields, phonons or spin–orbit coupling", "program": "dft", "known_error": "In our tests on 54 crystals with direct gaps over 1.2 eV, it missed the refractive index measured below the gap by 3% on average, while Abbe numbers were about a quarter too high, and absorption near the edge was often only half the measured."}, "notes": ["The onsets share the error of HSE06's gap. In our tests on 80 compounds of Cu or Ag, HSE06 missed the measured gap by 0.35 eV on average, and was usually too narrow.", "The remaining notes are on the crystal's structure and ground state.", "r²SCAN puts Cu's and Ag's filled d levels too high, so such a compound's gap is typically 1 to 2 eV too narrow, and can close."], "caution": "Some of these results are doubtful; see the notes after them.", "values": {"refractive_index_at_long_wavelengths": 1.7, "electronic_permittivity": 2.91, "refractive_index_at_589_nm": 1.75, "refractive_index_at_589_nm_by_polarisation": {"along b": 1.73, "nearly perpendicular to the bc plane": 1.76, "at 5° from c": 1.77}, "birefringence_at_long_wavelengths": 0.031, "birefringence_at_589_nm": 0.041, "abbe_number": null, "onset_of_direct_absorption_at_1_per_μm_eV": 2.74, "onset_above_band_gap_eV": 0.4, "onset_of_direct_absorption_at_10_per_μm_eV": 5.64, "direct_absorption_at_589_nm_per_μm": 0, "efficiency_of_an_ideal_solar_cell_0.5_μm_thick_by_direct_absorption_percent": 8.3}, "structure": {"cell": {"a": 9.664, "b": 7.501, "c": 7.235, "beta": 123.35}, "sites": [["Ag", "2a", 0, 0, 0], ["Ag", "4e", 0.25, 0.25, 0], ["Ag", "4i", 0.3977, 0, 0.5967], ["In", "2c", 0, 0, 0.5], ["F", "4i", 0.2465, 0, 0.7699], ["F", "4i", 0.2899, 0, 0.2132], ["F", "8j", 0.0499, 0.1884, 0.332]], "relaxed_in": "r²SCAN", "starting_structure": "a calculated one from the Alexandria database"}, "ground_state": {"method": "r²SCAN", "program": "dft", "energy_above_hull_meV_per_atom": 42, "magnetic_order": "none"}, "notes_on_the_results": {"notes": ["Every transition is moved up by 1.43 eV, which makes the least direct gap 2.33 eV, as in HSE06. That is also its band gap.", "The transition across r²SCAN's least direct gap, at Γ, is forbidden or nearly so: its Kane energy 2|p|²/m is under 0.01 eV. No transition at that point up to 3.0 eV higher has a mean Kane energy of 1 eV.", "Direct absorption that is under 1 per μm, but can still matter in a thick piece, begins at the least direct gap of 2.33 eV.", "Some polarisation reaches 1 per μm at 2.56 eV, and at 3.16 eV all of them do, a spread of 0.60 eV. The first polarisation lies at 5° from c and the last at 20° from a, 81° apart.", "Up to 9 eV, the mean ε₂, smoothed, has a peak of 1.6 at 7.4 eV.", "The mean index rises by 0.0537 from 656 to 486 nm, for an Abbe number of 14.0, which doesn't count, since the crystal absorbs at or near those wavelengths.", "Sunlight (AM1.5G) offers 8.4 mA/cm² above the band gap of 2.33 eV, of which a film 500 nm thick on a mirror, with no reflection at its front, absorbs 4.5. With only the radiative loss of a perfect absorber with that gap, a film's efficiency would be 8.3%. That is as uncertain as the absorption near the edge.", "The shift exceeds the gap that it corrects, so the strength of the absorption near the edge is uncertain.", "Spin–orbit coupling, which is left out, narrows the band gap by 0.08 eV, and may move the onsets by as much.", "The remaining notes are on the crystal's structure and ground state.", "Another structure of this formula, one built by analogy with a form of ErAg₅F₈, in space group I-4, lies 28 meV per atom below the crystal."]}, "run_times": {"this_property": ["HSE06 single point with band energies (14 atoms, 75 k-points, bands at 7 k-points): 45 s on 16 vCPUs (AMD EPYC).", "r²SCAN single point with independent-particle optics, 2 runs (14 atoms, 150 k-points): 33 s (1 k-point for the optics, 19 empty bands) and 6.5 min (46 empty bands) on 4 vCPUs (AMD EPYC).", "Together these used 40 vCPU-minutes."]}}